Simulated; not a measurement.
{"formula": "ScMgCu4", "space_group": "F-43m", "property": "Bader charges", "method": {"name": "r²SCAN, with Bader's analysis of the density", "program": "our DFT code", "known_error": "In our tests on over 100 crystals, our DFT code's and VASP's mean charges of an element differed by 0.01 e in the median, and by about 0.3 e at most, in perchlorates, where our DFT code's match a calculation with all the electrons."}, "notes": ["A Bader charge is not an oxidation state: in a salt it's usually smaller, and in an alloy it also counts how the atoms share the space.", "Our own script averages the atoms' charges, and gives any maximum of the density on a bond between two like atoms of a non-metal or metalloid to those atoms.", "Electrons between the atoms, as in an electride, count as an atom's unless the density has a maximum there."], "structure": {"cell": {"a": 7.002}, "sites": [["Sc", "4a", 0, 0, 0], ["Mg", "4c", 0.25, 0.25, 0.25], ["Cu", "16e", 0.6245, 0.6245, 0.6245]], "relaxed_in": "r²SCAN", "starting_structure": "a calculated one from the Open Quantum Materials Database"}, "values": {"mean_charges_e": {"Sc": 1.51, "Mg": 1.54, "Cu": -0.76}, "mean_basin_volumes_Å3": {"Sc": 11.7, "Mg": 6.1, "Cu": 17.0}}, "ground_state": {"method": "r²SCAN", "program": "our DFT code", "energy_above_hull_meV_per_atom": 0, "magnetic_order": "none"}, "run_times": {"this_property": ["Our DFT code, r²SCAN single point with Bader charges (6 atoms, 1,024 k-points): 11 s on 4 vCPUs (AMD EPYC)."]}}